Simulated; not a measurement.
{"formula": "YNiP", "space_group": "P6_3/mmc", "property": "Raman spectrum", "method": {"name": "harmonic modes at Γ, from force constants by perturbation theory in r²SCAN", "program": "The DFT code, with our own scripts for the modes and their symmetries", "known_error": "In our tests on 8 metals, half of 23 measured Raman lines were met within 2.1%, but three were 13 to 15% off."}, "notes": ["Only a few kinds of bond are examined in naming a mode's motion, so it may also stretch others.", "The lines' areas aren't calculated.", "The k-points can move a metal's low modes far: in our tests a denser mesh raised one by half in one metal, and made a large imaginary one real in another."], "caution": "Some of these results are doubtful; see the notes after them.", "structure": {"cell": {"a": 3.87, "c": 15.585}, "sites": [["Y", "2a", 0, 0, 0], ["Y", "2b", 0, 0, 0.25], ["Ni", "4f", "1/3", "2/3", 0.128], ["P", "4f", "1/3", "2/3", 0.6231]], "relaxed_in": "r²SCAN", "starting_structure": "a calculated one from the Materials Project"}, "values": {"lines_allowed_by_symmetry": 7, "strongest_line_cm-1": null, "strongest_line_percent_of_area": null, "strongest_line_efficiency_1e-9_per_cm_per_sr": null, "total_efficiency_1e-9_per_cm_per_sr": null, "lines": [{"frequency_cm-1": 71, "symmetry": "E2g", "kinetic_energy_and_motion": "Y 51%, Ni 33%, P 15%"}, {"frequency_cm-1": 126, "symmetry": "E1g", "kinetic_energy_and_motion": "Ni 72%, P 28%"}, {"frequency_cm-1": 138, "symmetry": "A1g", "kinetic_energy_and_motion": "Ni 99%"}, {"frequency_cm-1": 153, "symmetry": "E2g", "kinetic_energy_and_motion": "Y 48%, Ni 39%"}, {"frequency_cm-1": 248, "symmetry": "A1g", "kinetic_energy_and_motion": "P 99%"}, {"frequency_cm-1": 347, "symmetry": "E1g", "kinetic_energy_and_motion": "P 72%, Ni 28%; stretches Ni–P"}, {"frequency_cm-1": 350, "symmetry": "E2g", "kinetic_energy_and_motion": "P 72%, Ni 27%; stretches Ni–P"}], "optical_modes_by_where_symmetry_allows_them": {"Raman": "2A1g + 2E1g + 3E2g", "infrared": "3A2u + 3E1u", "neither Raman nor infrared": "3B1g + 3B2u + 3E2u"}}, "ground_state": {"method": "r²SCAN", "program": "dft", "energy_above_hull_meV_per_atom": 0, "magnetic_order": "none"}, "notes_on_the_results": {"notes": ["In r²SCAN the crystal has no gap, so any laser would be in resonance.", "A separate calculation of its harmonic spectrum, by frozen waves, found no imaginary mode at its own wavevectors."]}, "run_times": {"this_property": ["r²SCAN DFPT Γ-point phonons with their ground state (12 atoms, 676 k-points): 12 min on 16 vCPUs (AMD EPYC)."]}}